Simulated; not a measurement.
{"material": "amorphous SiO₂/largely crystalline HfO₂ with an oxide layer of 75% Pb and 25% Cs", "family": "dipole layers between amorphous silica and largely crystalline hafnia", "design": {"dopant": "Cs", "codopant": "Pb", "share": 75}, "added_cations_1e14_per_cm2": {"Cs": 1.81, "Pb": 5.44}, "method": "Learned potentials made this structure. NEP89 quenched the two films, and PET-MAD relaxed them, and then, with every mass set to 25 u, melted the middle of the stack at 5000 K, held it at 3200 K for 4.5 ps, cooled it to 1400 K in 9 ps and then to 100 K, and relaxed it. r²SCAN at 500 eV (PAW, Γ point, dipole correction) then relaxed it for up to 12 steps, towards 0.12 eV/Å. Atoms tagged 0 stayed where the potentials put them, and those tagged 2 moved as one body. The undoped stacks' and crystalline oxides' values were calculated beforehand in the DFT code, with the same PAW files. A threshold shift is the vacuum step of a blank, which is the same stack with a layer of HfO₂, less this stack's.", "check_against_measurements": "This method missed its check: for six elements, differences between mean shifts were 0.32 V off, where 0.25 was allowed and predicting no change gives 0.44. That supports a large change's direction, and not its size. The other quantities are unchecked. No measured shift was compared for Cs. No measured shift was compared for Pb.", "limits": "There is no silicon channel, gate metal or fixed charge, and the layer was put at the interface by hand. The potentials have no explicit long-range electrostatics. PET-MAD's energies favour large dipoles more than r²SCAN's do, so it probably exaggerates differences between layers. The slab's free faces can set its gap. The melt's height is fixed by an assumed volume for each oxide, which the added thickness mostly repeats.", "note": "This is one small glass. Its step scatters from glass to glass by 0.6 to 1.2 V, depending on the layer, so only the mean of many is a prediction. A state's shares are as the DFT code divides it among the atoms, and another division would give other shares.", "zero_of_the_shifts": "The blank only adds HfO₂ to HfO₂, which should shift nothing, yet its vacuum step lies 0.26 ± 0.05 V from that of the stack with no layer, for an unknown cause. So the zero of these shifts is unsure by about that much, and those from the blank were mostly more negative than the measured ones.", "threshold_shift_of_all_cells_V": {"mean": -1.32, "standard_error": 0.08, "cells": 127, "mean_from_the_stack_with_no_layer": -1.052}, "r2SCAN": {"vacuum_step_hafnia_less_silica_eV": -0.419, "slab_gap_eV": 3.285, "highest_filled_state_shares": {"Si": 0.0, "O": 0.73, "Hf": 0.03, "Cs": 0.0, "Pb": 0.24}, "lowest_empty_state_shares": {"Si": 0.01, "O": 0.37, "Hf": 0.03, "Cs": 0.01, "Pb": 0.58}, "threshold_shift_V": -1.376, "largest_force_left_eV_per_angstrom": 0.274, "dopants": {"Cs": {"effective_coordination_number": 5.65, "oxygen_bond_angstrom": 3.097, "share_of_its_oxygens_on_Si": 0.77, "share_of_its_oxygens_on_Hf": 0.31}, "Pb": {"effective_coordination_number": 3.53, "oxygen_bond_angstrom": 2.327, "share_of_its_oxygens_on_Si": 0.19, "share_of_its_oxygens_on_Hf": 0.81}}, "Si_O_Si_bridges": 46, "oxygens_on_one_Si": 4, "O_O_bonds": 0}, "structure_from_the_learned_potentials": {"cell_angstrom": [10.5, 10.5, 30.0], "elements": "Si O O Si O O Si O O O O O O O O O O O Si Si O Si O O O O Si Si O O Si O O Si Si O Si O Si Si O O O O Si Si O O O O O O O Si Si O O O Si Si Si O O Si O O O Si O O O Si O O O O Hf O O O O Hf O O O O Hf O O O O O O Hf O Hf O O Hf O O O O Hf Hf Hf Hf Hf O Hf Hf Hf Hf O Hf Hf Hf O Hf O O O O Hf O Hf O O O O O O O O O O Hf O O Hf O Hf O O O O Cs O O Pb O Pb O Cs Pb Pb Pb Pb O", "tags": "001001101000110110010000100110111011001001111000011011011100100101110101111211211112112222121222212212221121211121221122111221112212122211222112111111111111111", "positions_angstrom": [[9.808, 4.388, 6.216], [6.827, 3.411, 8.009], [6.884, 7.077, 11.965], [0.954, 9.727, 6.663], [6.502, 7.398, 5.667], [4.987, 7.017, 10.064], [2.944, 4.467, 9.343], [2.878, 5.903, 8.572], [8.619, 7.424, 9.98], [0.759, 0.532, 5.677], [5.803, 4.938, 6.219], [9.678, 7.114, 7.671], [4.804, 5.74, 12.391], [4.171, 1.078, 11.78], [9.866, 4.404, 7.83], [2.963, 8.312, 9.367], [0.18, 3.353, 12.825], [4.779, 7.23, 7.504], [6.358, 0.833, 6.651], [8.422, 0.174, 11.307], [8.28, 4.0, 5.821], [10.03, 7.358, 6.108], [0.396, 3.266, 5.723], [7.738, 0.859, 7.55], [6.32, 4.887, 10.313], [0.888, 8.255, 5.982], [6.811, 3.658, 6.413], [9.972, 6.926, 10.756], [2.4, 9.751, 11.442], [4.859, 0.7, 7.367], [0.035, 4.152, 9.275], [2.71, 7.185, 11.826], [5.985, 2.312, 13.168], [3.263, 0.778, 7.801], [5.861, 3.618, 9.337], [2.964, 4.675, 10.957], [3.914, 7.117, 8.847], [10.159, 9.804, 7.685], [5.729, 1.588, 11.771], [6.037, 6.415, 6.862], [4.265, 3.652, 8.828], [9.942, 3.015, 10.275], [5.978, 2.408, 10.378], [1.572, 3.729, 8.996], [3.158, 5.662, 12.249], [0.844, 1.93, 6.528], [7.196, 6.24, 8.021], [6.655, 10.052, 5.67], [10.175, 5.834, 5.541], [1.529, 1.657, 11.333], [10.45, 5.516, 10.166], [2.39, 1.992, 7.091], [0.606, 8.041, 10.555], [2.814, 0.746, 10.968], [7.415, 8.677, 6.064], [8.64, 9.222, 11.973], [9.407, 1.224, 12.068], [3.156, 0.883, 9.402], [9.21, 0.554, 8.197], [8.287, 7.394, 8.439], [0.064, 2.306, 11.631], [6.299, 2.237, 5.806], [8.869, 8.301, 5.42], [2.178, 8.303, 10.791], [10.222, 1.77, 7.728], [9.61, 10.147, 17.007], [6.836, 0.4, 11.551], [5.792, 6.179, 11.172], [7.6, 8.695, 7.706], [8.911, 0.26, 9.758], [2.43, 9.941, 7.331], [8.172, 7.838, 12.658], [2.857, 2.533, 20.243], [9.767, 5.611, 20.87], [4.84, 5.031, 18.751], [6.281, 8.928, 24.569], [8.188, 9.157, 15.986], [8.256, 2.836, 18.78], [2.783, 8.931, 24.571], [7.545, 0.491, 15.392], [1.104, 0.214, 18.888], [9.784, 9.654, 18.972], [8.088, 5.372, 18.77], [4.528, 6.525, 22.566], [9.764, 2.78, 20.862], [7.928, 0.268, 18.901], [4.526, 2.528, 24.143], [9.779, 6.489, 24.528], [1.029, 9.25, 22.758], [2.779, 3.676, 24.58], [6.332, 5.278, 20.983], [6.277, 1.235, 24.514], [6.676, 8.802, 17.168], [2.78, 10.365, 23.037], [1.022, 1.28, 22.558], [6.281, 10.366, 23.041], [4.525, 1.275, 22.557], [3.073, 7.568, 20.034], [9.781, 10.369, 23.044], [9.781, 8.933, 24.575], [0.644, 2.797, 18.737], [4.53, 9.248, 22.752], [8.03, 1.279, 22.561], [4.531, 7.782, 24.147], [1.058, 1.566, 20.406], [8.029, 1.556, 20.478], [1.027, 2.527, 24.148], [6.228, 3.536, 18.552], [6.274, 3.676, 24.57], [1.236, 6.556, 20.431], [7.835, 6.55, 20.399], [9.784, 4.116, 19.34], [8.032, 7.782, 24.148], [5.976, 7.581, 19.991], [6.278, 5.116, 23.046], [2.778, 5.117, 23.053], [4.544, 6.162, 20.386], [9.956, 4.656, 15.811], [1.03, 7.784, 24.152], [9.778, 1.237, 24.518], [6.708, 3.15, 16.596], [4.745, 2.214, 18.411], [6.244, 2.559, 20.407], [9.78, 5.119, 23.054], [8.033, 6.528, 22.565], [2.584, 9.273, 19.034], [9.772, 0.182, 20.802], [6.316, 0.048, 20.9], [8.03, 4.002, 22.76], [8.034, 9.25, 22.755], [2.753, 5.25, 20.94], [2.78, 6.488, 24.524], [2.449, 8.534, 17.264], [2.775, 1.234, 24.508], [1.029, 4.003, 22.766], [6.283, 6.486, 24.518], [6.45, 9.332, 19.123], [0.661, 8.266, 19.576], [4.525, 3.999, 22.755], [8.028, 2.53, 24.147], [9.777, 3.678, 24.58], [4.512, 1.277, 20.305], [8.359, 8.319, 19.643], [1.026, 6.53, 22.57], [9.402, 7.568, 16.73], [4.522, 10.086, 19.005], [4.306, 8.08, 14.988], [7.91, 8.04, 14.229], [9.443, 6.829, 12.3], [0.995, 6.786, 16.697], [0.818, 5.521, 18.768], [8.934, 1.947, 16.592], [2.476, 5.296, 13.627], [8.002, 4.224, 13.094], [1.236, 3.736, 14.681], [5.612, 1.611, 15.337], [2.795, 3.64, 18.272], [8.126, 5.756, 16.359], [2.752, 0.089, 20.909]]}, "structure_after_r2SCAN": {"cell_angstrom": [10.5, 10.5, 30.0], "elements": "Si O O Si O O Si O O O O O O O O O O O Si Si O Si O O O O Si Si O O Si O O Si Si O Si O Si Si O O O O Si Si O O O O O O O Si Si O O O Si Si Si O O Si O O O Si O O O Si O O O O Hf O O O O Hf O O O O Hf O O O O O O Hf O Hf O O Hf O O O O Hf Hf Hf Hf Hf O Hf Hf Hf Hf O Hf Hf Hf O Hf O O O O Hf O Hf O O O O O O O O O O Hf O O Hf O Hf O O O O Cs O O Pb O Pb O Cs Pb Pb Pb Pb O", "tags": "001001101000110110010000100110111011001001111000011011011100100101110101111211211112112222121222212212221121211121221122111221112212122211222112111111111111111", "positions_angstrom": [[9.808, 4.388, 6.216], [6.827, 3.411, 8.009], [6.945, 7.01, 11.897], [0.954, 9.727, 6.663], [6.502, 7.398, 5.667], [5.008, 6.97, 10.04], [2.944, 4.459, 9.328], [2.878, 5.903, 8.572], [8.656, 7.363, 9.964], [0.759, 0.532, 5.677], [5.803, 4.938, 6.219], [9.678, 7.114, 7.671], [4.814, 5.736, 12.363], [4.198, 1.0, 11.748], [9.866, 4.404, 7.83], [3.019, 8.341, 9.369], [0.207, 3.312, 12.88], [4.779, 7.23, 7.504], [6.358, 0.833, 6.651], [8.444, 0.158, 11.294], [8.28, 4.0, 5.821], [10.03, 7.358, 6.108], [0.396, 3.266, 5.723], [7.738, 0.859, 7.55], [6.323, 4.81, 10.322], [0.888, 8.255, 5.982], [6.811, 3.658, 6.413], [10.054, 6.887, 10.668], [2.363, 9.739, 11.434], [4.859, 0.7, 7.367], [0.068, 4.11, 9.254], [2.689, 7.145, 11.787], [5.988, 2.362, 13.038], [3.263, 0.778, 7.801], [5.853, 3.571, 9.326], [2.972, 4.646, 10.937], [3.914, 7.117, 8.847], [10.159, 9.804, 7.685], [5.742, 1.549, 11.71], [6.037, 6.415, 6.862], [4.265, 3.652, 8.828], [9.974, 3.012, 10.294], [5.97, 2.295, 10.271], [1.597, 3.688, 8.951], [3.171, 5.634, 12.225], [0.844, 1.93, 6.528], [7.196, 6.24, 8.021], [6.655, 10.052, 5.67], [10.175, 5.834, 5.541], [1.557, 1.662, 11.342], [10.563, 5.493, 10.101], [2.39, 1.992, 7.091], [0.638, 8.038, 10.436], [2.817, 0.724, 10.967], [7.415, 8.677, 6.064], [8.696, 9.175, 11.864], [9.438, 1.194, 12.061], [3.141, 0.875, 9.396], [9.21, 0.554, 8.197], [8.287, 7.394, 8.439], [0.089, 2.3, 11.657], [6.299, 2.237, 5.806], [8.869, 8.301, 5.42], [2.192, 8.295, 10.769], [10.222, 1.77, 7.728], [10.087, 10.124, 16.37], [6.861, 0.356, 11.548], [5.812, 6.13, 11.142], [7.6, 8.695, 7.706], [8.916, 0.271, 9.746], [2.43, 9.941, 7.331], [8.275, 7.764, 12.514], [3.395, 2.207, 19.657], [10.318, 5.273, 20.204], [5.352, 4.815, 18.184], [6.823, 8.585, 23.984], [8.492, 9.107, 15.696], [8.787, 2.483, 18.108], [3.325, 8.587, 23.986], [7.589, 0.319, 15.183], [1.609, -0.121, 18.29], [10.31, 9.285, 18.296], [8.463, 5.052, 18.249], [5.07, 6.182, 21.982], [10.314, 2.466, 20.137], [8.445, -0.12, 18.31], [5.068, 2.184, 23.558], [10.321, 6.146, 23.943], [1.572, 8.906, 22.173], [3.322, 3.332, 23.996], [6.856, 4.904, 20.39], [6.819, 0.891, 23.929], [7.07, 8.372, 16.801], [3.322, 10.022, 22.453], [1.564, 0.936, 21.973], [6.824, 10.022, 22.456], [5.068, 0.931, 21.973], [3.615, 7.281, 19.505], [10.323, 10.026, 22.459], [10.323, 8.589, 23.991], [1.247, 2.477, 18.084], [5.073, 8.904, 22.167], [8.572, 0.935, 21.977], [5.073, 7.438, 23.563], [1.558, 1.251, 19.791], [8.638, 1.231, 19.866], [1.569, 2.184, 23.563], [6.813, 3.379, 18.143], [6.816, 3.333, 23.986], [1.778, 6.246, 19.869], [8.386, 6.236, 19.9], [10.389, 3.851, 18.49], [8.574, 7.438, 23.564], [6.524, 7.275, 19.617], [6.82, 4.772, 22.462], [3.32, 4.773, 22.469], [5.068, 5.875, 19.851], [10.292, 4.303, 16.245], [1.572, 7.44, 23.568], [10.32, 0.893, 23.934], [7.082, 3.165, 16.113], [5.358, 1.969, 17.892], [6.841, 2.233, 19.882], [10.322, 4.776, 22.47], [8.575, 6.184, 21.981], [3.121, 8.998, 18.553], [10.31, -0.163, 20.196], [6.843, -0.255, 20.36], [8.572, 3.658, 22.176], [8.576, 8.907, 22.171], [3.297, 4.929, 20.365], [3.322, 6.145, 23.939], [2.971, 8.266, 16.739], [3.318, 0.891, 23.924], [1.571, 3.659, 22.181], [6.825, 6.142, 23.934], [6.969, 8.986, 18.726], [1.212, 7.946, 18.994], [5.067, 3.655, 22.171], [8.57, 2.186, 23.563], [10.319, 3.335, 23.995], [5.074, 0.992, 19.74], [8.891, 8.011, 19.206], [1.568, 6.187, 21.985], [9.887, 7.636, 16.623], [5.055, 9.805, 18.463], [4.888, 8.048, 14.668], [8.105, 7.936, 14.08], [9.555, 6.77, 12.21], [1.482, 6.726, 16.236], [1.503, 5.241, 18.178], [9.288, 1.786, 15.933], [2.512, 5.218, 13.594], [7.988, 4.177, 13.08], [1.473, 3.531, 14.666], [5.744, 1.598, 15.284], [3.378, 3.379, 17.725], [8.573, 5.755, 16.137], [3.276, -0.234, 20.329]]}, "run_times": ["melt and quench of 2 cells with the learned potential PET-MAD, 64 runs (159 atoms): 3,173 to 6,071 s each on 4 vCPUs (AMD EPYC).", "r²SCAN relaxation, 127 runs (159 atoms): 117 to 1,198 s each on 16 vCPUs (AMD EPYC, Intel Xeon).", "HSE06 single point, 4 runs (159 atoms): 474 to 796 s each on 16 vCPUs (AMD EPYC, Intel Xeon)."]}